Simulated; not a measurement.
{"step": "Co(CO)2* → Co(CO)* + CO*", "face": "CoSi(100)", "about": "Part of a network of reactions for the thermal atomic layer deposition of CoSi on itself. The slab was cut from the crystal at rev-vdW-DF2's lattice (a = 4.419 Å), and is 7.5 Å thick, with its lowest 50% of atoms held and Co and Si outermost. In rev-vdW-DF2 it had the lowest surface energy, by only 1 to 3%, of 29 endings of 6 low-index faces that aren't polar, each in its smallest cell, at chemical potentials midway between those of the film's equilibria with its two neighbouring solids. In rev-vdW-DF2's tests of this slab with Cl, CO and an adatom, a finer k-mesh than the energies' moved an energy of adsorption by up to 0.008 eV (0.5%), a wider cell (where the site was the same) by 0.005 eV (0.3%), and more held layers by 0.01 eV (0.7%), where the percentages are of those energies' mean size. The clean slab has no moment in rev-vdW-DF2, but r²SCAN+rVV10 has a magnetic state that is 20 meV an atom lower, which isn't used.", "method": "Plane-wave PAW DFT in our DFT code. rev-vdW-DF2 made the structures and vibrations, from starts that learned potentials proposed, and r²SCAN+rVV10, optB88-vdW and RPBE are single points on those structures. optB88-vdW is close kin to rev-vdW-DF2, so their agreement shows little, and RPBE has no dispersion, so it binds large fragments too weakly. A star marks what is adsorbed. Each fragment is alone in its cell on a clean face, where a film that grows is crowded and rough. Energies are electronic, with no zero-point energy unless they say so. The slab is Co48Si48, with its lowest 48 atoms held, in a cell of 1.17 nm² by 25 Å, with a dipole correction. Its k-mesh is 2×2 shifted for structures and 3×3 for energies, which are extrapolated from a Gaussian smearing of 0.2 eV. Each energy had a search for lower electronic states. rev-vdW-DF2's also tested for a magnet, and the other methods have spin only where it found one. Wavenumbers are with the slab held still, so by the reduced mass the stretch of a bond to one of its atoms is too low, by up to about half where that atom is much the lighter. Reactants and products are each at their lowest found, and apart, from runs that aren't among those timed here. Atoms count as bonded within 1.22 times the sum of their covalent radii plus 0.1 Å, and hollows of different stacking aren't told apart.", "search": "The learned potential PET-MAD began 18 scans and 40 guesses with the bonds half made, and refined the lowest, which it also tried at 24 other places. Another learned potential climbed from 32 copies of the lowest tops. DFT tried 2 of the lowest paths, and a lower one may exist. Moves between sites and conformers are taken to be faster than the step. One calculator jumped between all these structures, which is the likely cause of any warning on its trajectory's energy.", "known_errors": ["Against 15 barriers of small molecules on Ru, Rh, Ir and NiAl, derived from measurements (three are those of functionals that match molecular beams, one of them RPBE), the mean absolute error was 0.41 eV (46% of the mean size) in rev-vdW-DF2, 0.50 (55%) in r²SCAN+rVV10, 0.35 (39%) in optB88-vdW and 0.16 (18%) in RPBE. On average rev-vdW-DF2 put the 7 from the gas 0.56 eV (77%) too low, the 5 splittings on the surface 0.29 eV (31%) too low and the 3 recombinations 0.28 eV (22%) too high. In rev-vdW-DF2, 29 differences between them of over 0.2 eV (0.87 on average) were 58% off, and 86% had the right sign. So rev-vdW-DF2 missed our pass mark (0.2 eV and 25%, with differences under 50% off and 85% right in sign). RPBE met it. Trends between faces are barely tested. No measured case had a halogen, a precursor or a large ligand, or was on Mo or a silicide.", "In all 26 whole reactions that were checked against tabulated enthalpies (of metal halides, carbonyls and RuO₄), all four methods put the way from the gaseous precursor to the film too far uphill, by a mean 1.6 to 1.9 eV a molecule (47% to 57% of the mean size). Their spread doesn't show this error, and how it's shared among the steps is unknown.", "A random 162 steps were searched again on PET-MAD alone, about three times as hard and from another seed. In rev-vdW-DF2 its top was over 0.1 eV lower (about 14% of a typical barrier) in 24, and that much higher in 11. Only 10 of the lower ones were converged saddles that lead to the products, and those were at most 0.5 eV lower.", "As a test of the program alone, VASP made r²SCAN+rVV10 single points on the same structures for 1099 steps of smaller fragments without spin. Its barriers differed from our DFT code's by a mean 0.004 eV (0.6% of their mean size), and by at most 0.03."], "outcome": "In DFT a rough band between a minimum of the reactants and one of the products showed no saddle above both, so the top is the highest minimum on it.", "top_above_the_reactants_eV": {"r²SCAN+rVV10": 0.36, "optB88-vdW": 0.35, "RPBE": 0.32}, "reaction_energy_eV": {"rev-vdW-DF2": 0.09, "r²SCAN+rVV10": 0.05, "optB88-vdW": 0.11, "RPBE": 0.04, "range": "0.07 eV, of values near zero (0.06 eV without RPBE)", "signs": "agree"}, "rates": {"about": "By transition-state theory, at kT/h over the highest in free energy of the top and the two sides, with no tunnelling, diffusion or count of equivalent paths. Where two fragments meet, a constant is per site, and is to be multiplied by both coverages. The adsorbate's atoms vibrate harmonically on a rigid slab, with imaginary modes and those under 50 cm⁻¹ raised to that, which understates the entropy of what is loosely bound.", "°C": [200, 300, 400], "forward": {"rev-vdW-DF2_zero_point_change_to_the_top_eV": 0.0, "rev-vdW-DF2_prefactor_over_the_top_at_300_°C_per_s": "2.6e+13", "log10_rate_constant_per_s": {"rev-vdW-DF2": [9.2, 10.0, 10.6], "r²SCAN+rVV10": [9.5, 10.2, 10.8], "optB88-vdW": [9.5, 10.3, 10.8], "RPBE": [9.9, 10.6, 11.1], "range": [0.7, 0.6, 0.5], "range_without_RPBE": [0.3, 0.3, 0.2]}}, "backward": {"rev-vdW-DF2_zero_point_change_to_the_top_eV": 0.01, "rev-vdW-DF2_prefactor_over_the_top_at_300_°C_per_s": "1.8e+13", "log10_rate_constant_per_s": {"rev-vdW-DF2": [9.9, 10.6, 11.0], "r²SCAN+rVV10": [9.7, 10.4, 10.9], "optB88-vdW": [10.4, 11.0, 11.4], "RPBE": [10.1, 10.7, 11.1], "range": [0.7, 0.6, 0.5], "range_without_RPBE": [0.7, 0.6, 0.5]}}}, "in_rev-vdW-DF2": {"apart": {"Co(CO)2*": "Co to 2 Co and 2 Si; C to 1 Co", "Co(CO)*": "Co to 3 Co and 2 Si; C to 1 Co", "CO*": "C to 1 Co"}, "along_the_path": {"before": {"eV_against_the_top_on_the_structures_mesh": -0.32, "parting_Co1–C4_Å": 1.74, "bonded": "Co to 3 Co and 2 Si; C to 1 Co"}, "top": {"eV_against_the_top_on_the_structures_mesh": 0.0, "parting_Co1–C4_Å": 3.23, "bonded": "Co to 2 Co and 2 Si; C to 1 Co"}, "after": {"eV_against_the_top_on_the_structures_mesh": 0.0, "parting_Co1–C4_Å": 3.23, "bonded": "Co to 2 Co and 2 Si; C to 1 Co"}}, "at_the_top": {"bonds_to_the_slab_Å": {"Co1–Si(s)": [2.19, 2.28], "Co1–Co(s)": [2.43, 2.53], "C4–Co(s)": [1.76]}, "own_bonds_Å": {"Co1–C2": 1.76, "C2–O3": 1.16, "C4–O5": 1.15}, "bader_charge_e": -0.47, "bader_charges_e": {"Co1": -0.01, "C2": 0.86, "O3": -1.11, "C4": 0.9, "O5": -1.11}, "work_function_eV": {"clean": 4.79, "with_it": 5.26}, "d_band_centre_of_the_bonded_atoms_when_clean_eV": -1.15, "moment_of_the_cell_μB": 0.21, "largest_move_of_a_slab_atom_Å": 0.22, "wavenumbers_cm-1": "31 44 56 85 121 162 202 363 400 426 435 439 506 1958 2001", "structure_Å": "Co1 0.00 0.00 1.11; C2 0.70 -0.83 2.50; O3 1.21 -1.40 3.37; C4 2.91 1.20 1.82; O5 3.20 1.43 2.92; Co(s) -1.28 0.33 -0.93; Si(s) 0.90 -0.66 -0.77; Si(s) 0.28 2.03 0.11; Co(s) -0.65 -2.16 -0.03; Co(s) 2.52 0.89 0.14"}}, "notes": ["Another path has a saddle in rev-vdW-DF2, at +0.25 eV from this top."], "doubts": ["Some of these results are doubtful; see the notes after them."], "notes_on_the_results": {"doubts": ["Co(CO)* has a moment, but r²SCAN+rVV10 would make the whole slab a magnet. So that method ran without spin, and its energy includes rev-vdW-DF2's change with spin, of -0.05 eV.", "The top has a moment, but r²SCAN+rVV10 would make the whole slab a magnet. So that method ran without spin, and its energy includes rev-vdW-DF2's change with spin, of -0.00 eV."]}, "run_times": ["a search for a fragment's poses with the learned potential PET-MAD (101 atoms): 1,404 s on 16 vCPUs (AMD EPYC).", "a search for a step's saddles with the learned potential PET-MAD (101 atoms): 2,056 s on 16 vCPUs (AMD EPYC).", "rev-vdW-DF2 search for a saddle and its ends in our DFT code, with the learned potential PET-MAD choosing the steps, 2 runs (101 atoms): 433 to 7,097 s each on 16 vCPUs (AMD EPYC).", "rev-vdW-DF2 relaxation of a slab in our DFT code (96 atoms): 26 s on 16 vCPUs (AMD EPYC).", "rev-vdW-DF2 single point on a slab in our DFT code, with a search for lower electronic states, 3 runs (96 to 101 atoms): 18 to 381 s each on 16 vCPUs (AMD EPYC).", "r²SCAN+rVV10 single point on a slab in our DFT code, with a search for lower electronic states, 2 runs (96 to 101 atoms): 173 to 177 s each on 16 vCPUs (AMD EPYC).", "optB88-vdW single point on a slab in our DFT code, with a search for lower electronic states (96 atoms): 42 s on 16 vCPUs (AMD EPYC).", "RPBE single point on a slab in our DFT code, with a search for lower electronic states (96 atoms): 36 s on 16 vCPUs (AMD EPYC).", "searches for saddles and their ends with a learned potential, and not DFT (101 atoms): 27 s on one shared H100.", "rev-vdW-DF2 single point on a slab in our DFT code, with a search for lower electronic states (101 atoms): 625 s on 32 vCPUs (AMD EPYC).", "optB88-vdW single point on a slab in our DFT code, with a search for lower electronic states (101 atoms): 1,156 s on 32 vCPUs (AMD EPYC).", "RPBE single point on a slab in our DFT code, with a search for lower electronic states (101 atoms): 604 s on 32 vCPUs (AMD EPYC).", "rev-vdW-DF2 force constants of an adsorbate by finite differences in our DFT code (101 atoms): 2,281 s on 16 vCPUs (AMD EPYC)."]}